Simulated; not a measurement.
{"formula": "Ba2ZnGa4Al3", "space_group": "P-4m2", "property": "plasma frequency and Fermi velocity", "method": {"name": "r²SCAN", "program": "The DFT code and BoltzTraP2 26.3.1", "known_error": "In our tests on 28 metals, its plasma frequencies missed the measured ones by 13% in the median and were mostly too high, most of all in the magnets Fe and FeSn, at 1.7 and 2.6 times the measured."}, "notes": ["BoltzTraP2 interpolated the bands from 3969 irreducible k-points. The sums over the Fermi surface are at 300 K, without spin–orbit coupling. The plasma frequency is Drude's, unscreened. All electrons are taken to have one mean free path λ, which isn't calculated. Correlations that make electrons heavier are left out."], "structure": {"cell": {"a": 4.533, "c": 10.953}, "sites": [["Ba", "2g", 0, 0.5, 0.2493], ["Zn", "1a", 0, 0, 0], ["Ga", "1c", 0.5, 0.5, 0.5], ["Ga", "1d", 0, 0, 0.5], ["Ga", "2g", 0, 0.5, 0.8715], ["Al", "1b", 0.5, 0.5, 0], ["Al", "2g", 0, 0.5, 0.6287]], "relaxed_in": "r²SCAN", "starting_structure": "a calculated one from the Alexandria database"}, "values": {"plasma_frequency_eV": 3.89, "rms_fermi_velocity_1e5_m_per_s": 6.85, "resistivity_times_mean_free_path_1e-16_ohm_m2": 24.1, "lowest_plasma_frequency_eV": 2.83, "highest_plasma_frequency_eV": 4.32, "resistivity_times_mean_free_path_along_best_axis_1e-16_ohm_m2": 20.5, "resistivity_times_mean_free_path_along_worst_axis_1e-16_ohm_m2": 36.8}, "ground_state": {"method": "r²SCAN", "program": "dft", "energy_above_hull_meV_per_atom": 18, "magnetic_order": "none"}, "notes_on_the_results": {"notes": ["The plasma frequency is 4.32 eV in the ab plane and 2.83 along c, with a root mean square of 3.89. On their own k-mesh, these sums have 0.28 states per eV and atom at the Fermi level.", "The resistivity times λ is 20.5 × 10⁻¹⁶ Ω m² in the ab plane and 36.8 along c, with a harmonic mean of 24.1."]}, "run_times": {"this_property": ["r²SCAN single point with band energies (10 atoms, 196 k-points, bands at 42 k-points): 20 s on 4 vCPUs (AMD EPYC).", "r²SCAN single point with band energies, 11 runs (10 atoms, 196 k-points): from 12 s (bands at 105 k-points) to 67 s (bands at 1,985 k-points) on 16 vCPUs (AMD EPYC), summing to 5.2 min.", "BoltzTraP2, band interpolation and Boltzmann transport, 5 runs (10 atoms): from 4 s (6 bands, 42 irreducible k-points) to 16 s (6 bands, 1,507 irreducible k-points) on 4 vCPUs, summing to 48 s.", "BoltzTraP2, band interpolation and Boltzmann transport (10 atoms, 6 bands, 3,969 irreducible k-points): 83 s on 32 vCPUs (AMD EPYC).", "Together these used 2.2 vCPU-hours."]}}